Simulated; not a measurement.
{"step": "AlCpI2* → AlCpI* + I*", "abbreviations": {"Cp": "cyclopentadienyl, C5H5"}, "face": "CoAl(110)", "about": "Part of a network of reactions for the thermal atomic layer deposition of CoAl on itself. The slab was cut from the crystal at rev-vdW-DF2's lattice (a = 2.839 Å), and is 6.2 Å thick, with its lowest 50% of atoms held and Al and Co outermost. It's the face that NiAl and RhAl have lowest in rev-vdW-DF2, and its surface energy is 5% above that of CoAl's own lowest, (210), at the middle of the film's range of chemical potentials. In rev-vdW-DF2's tests of this slab with Cl, CO and an adatom, a finer k-mesh than the energies' moved an energy of adsorption by up to 0.02 eV (0.8%), a wider cell (where the site was the same) by 0.006 eV (0.3%), and more held layers by 0.04 eV (1.9%), where the percentages are of those energies' mean size. The clean slab has no moment in rev-vdW-DF2, but r²SCAN+rVV10 has a magnetic state that is 41 meV an atom lower, which isn't used.", "method": "Plane-wave PAW DFT in our DFT code. rev-vdW-DF2 made the structures and vibrations, from starts that learned potentials proposed, and r²SCAN+rVV10, optB88-vdW and RPBE are single points on those structures. optB88-vdW is close kin to rev-vdW-DF2, so their agreement shows little, and RPBE has no dispersion, so it binds large fragments too weakly. A star marks what is adsorbed. Each fragment is alone in its cell on a clean face, where a film that grows is crowded and rough. Energies are electronic, with no zero-point energy unless they say so. The slab is Al32Co32, with its lowest 32 atoms held, in a cell of 0.91 nm² by 22.5 Å, with a dipole correction. Its k-mesh is 2×2 shifted for structures and 3×3 shifted for energies, which are extrapolated from a Gaussian smearing of 0.2 eV. Each energy had a search for lower electronic states. rev-vdW-DF2's also tested for a magnet, and the other methods have spin only where it found one. Wavenumbers are with the slab held still, so by the reduced mass the stretch of a bond to one of its atoms is too low, by up to about half where that atom is much the lighter. Reactants and products are each at their lowest found, and apart, from runs that aren't among those timed here. Free molecules and solids were relaxed in rev-vdW-DF2 too, in cells and meshes of their own, and each method has one cutoff for them and the slab. Atoms count as bonded within 1.22 times the sum of their covalent radii plus 0.1 Å, and hollows of different stacking aren't told apart.", "search": "The learned potential PET-MAD began 18 scans and 40 guesses with the bonds half made, and refined the lowest, which it also tried at 24 other places. Another learned potential climbed from 32 copies of the lowest tops. A second search began from a low pose of AlCpI2* that DFT had relaxed, and DFT also tried pulling that apart. DFT tried 5 of the lowest paths, and a lower one may exist. Moves between sites and conformers are taken to be faster than the step. One calculator jumped between all these structures, which is the likely cause of any warning on its trajectory's energy.", "known_errors": ["Against 15 barriers of small molecules on Ru, Rh, Ir and NiAl, derived from measurements (three are those of functionals that match molecular beams, one of them RPBE), the mean absolute error was 0.41 eV (46% of the mean size) in rev-vdW-DF2, 0.50 (55%) in r²SCAN+rVV10, 0.35 (39%) in optB88-vdW and 0.16 (18%) in RPBE. On average rev-vdW-DF2 put the 7 from the gas 0.56 eV (77%) too low, the 5 splittings on the surface 0.29 eV (31%) too low and the 3 recombinations 0.28 eV (22%) too high. In rev-vdW-DF2, 29 differences between them of over 0.2 eV (0.87 on average) were 58% off, and 86% had the right sign. So rev-vdW-DF2 missed our pass mark (0.2 eV and 25%, with differences under 50% off and 85% right in sign). RPBE met it. Trends between faces are barely tested. No measured case had a halogen, a precursor or a large ligand, or was on Mo or a silicide.", "In all 26 whole reactions that were checked against tabulated enthalpies (of metal halides, carbonyls and RuO₄), all four methods put the way from the gaseous precursor to the film too far uphill, by a mean 1.6 to 1.9 eV a molecule (47% to 57% of the mean size). Their spread doesn't show this error, and how it's shared among the steps is unknown.", "A random 162 steps were searched again on PET-MAD alone, about three times as hard and from another seed. In rev-vdW-DF2 its top was over 0.1 eV lower (about 14% of a typical barrier) in 24, and that much higher in 11. Only 10 of the lower ones were converged saddles that lead to the products, and those were at most 0.5 eV lower.", "As a test of the program alone, VASP made r²SCAN+rVV10 single points on the same structures for 1099 steps of smaller fragments without spin. Its barriers differed from our DFT code's by a mean 0.004 eV (0.6% of their mean size), and by at most 0.03."], "outcome": "The top is a saddle that was converged on DFT's forces, with a negative curvature along its mode. DFT relaxations from its two sides gave the structures before and after it. Those could stop at 0.05 eV/Å, so either may be a shelf and no true minimum. The Al–I distance is already 3.33 Å in the minimum before this saddle, as such a bond is stretched in the reactant too.", "top_above_the_reactants_eV": {"rev-vdW-DF2": 0.43, "r²SCAN+rVV10": 0.57, "optB88-vdW": 0.37, "RPBE": 0.37, "range": "0.20 eV, 46% of their mean size (0.20 eV without RPBE)"}, "top_above_the_free_molecule_eV": {"rev-vdW-DF2": -3.76, "r²SCAN+rVV10": -4.15, "optB88-vdW": -3.55, "RPBE": -1.68, "range": "2.47 eV, 75% of their mean size (0.60 eV without RPBE)", "signs": "agree"}, "reaction_energy_eV": {"rev-vdW-DF2": -0.01, "r²SCAN+rVV10": 0.0, "optB88-vdW": 0.0, "RPBE": -0.16, "range": "0.16 eV, of values near zero (0.01 eV without RPBE)", "signs": "too near zero to tell"}, "rates": {"about": "By transition-state theory, at kT/h over the highest in free energy of the top and the two sides, with no tunnelling, diffusion or count of equivalent paths. Where two fragments meet, a constant is per site, and is to be multiplied by both coverages. The adsorbate's atoms vibrate harmonically on a rigid slab, with imaginary modes and those under 50 cm⁻¹ raised to that, which understates the entropy of what is loosely bound.", "°C": [200, 300, 400], "forward": {"rev-vdW-DF2_zero_point_change_to_the_top_eV": -0.01, "rev-vdW-DF2_prefactor_over_the_top_at_300_°C_per_s": "3.0e+12", "log10_rate_constant_per_s": {"rev-vdW-DF2": [8.0, 8.8, 9.4], "r²SCAN+rVV10": [6.6, 7.6, 8.3], "optB88-vdW": [8.6, 9.3, 9.8], "RPBE": [8.7, 9.4, 9.8], "range": [2.1, 1.8, 1.5], "range_without_RPBE": [2.0, 1.7, 1.5]}}, "backward": {"rev-vdW-DF2_zero_point_change_to_the_top_eV": 0.0, "rev-vdW-DF2_prefactor_over_the_top_at_300_°C_per_s": "2.2e+12", "log10_rate_constant_per_s": {"rev-vdW-DF2": [7.7, 8.5, 9.1], "r²SCAN+rVV10": [6.4, 7.4, 8.1], "optB88-vdW": [8.4, 9.1, 9.6], "RPBE": [6.8, 7.8, 8.5], "range": [2.0, 1.7, 1.5], "range_without_RPBE": [2.0, 1.7, 1.5]}}, "from_the_gas": {"about": "Of an ideal gas that is trapped at every collision, and then either leaves or takes this step, on 15 sites a nm².", "collisions_per_site_and_s_at_10_Pa": [4300.0, 3900.0, 3600.0], "log10_chance_per_collision": {"rev-vdW-DF2": [0.0, 0.0, 0.0], "r²SCAN+rVV10": [0.0, 0.0, 0.0], "optB88-vdW": [0.0, 0.0, 0.0], "RPBE": [0.0, 0.0, 0.0], "range": [0.0, 0.0, 0.0], "range_without_RPBE": [0.0, 0.0, 0.0]}}}, "in_rev-vdW-DF2": {"apart": {"AlCpI2*": "Al to 2 Al and 2 Co; C to 1 Co (×2); C to 1 Al and 1 Co (×2); C to 1 Al; I to 2 Al and 2 Co", "AlCpI*": "Al to 2 Al and 2 Co; C to 1 Co (×2); C to 1 Al and 1 Co (×2); C to 1 Al", "I*": "I to 2 Al and 2 Co"}, "along_the_path": {"before": {"eV_against_the_top_on_the_structures_mesh": -0.4, "parting_Al1–I13_Å": 3.33, "bonded": "Al to 2 Al and 2 Co; C to 1 Co (×2); C to 1 Al and 1 Co (×2); C to 1 Al; I to 2 Al and 2 Co"}, "top": {"eV_against_the_top_on_the_structures_mesh": 0.0, "parting_Al1–I13_Å": 4.34, "bonded": "Al to 2 Al and 2 Co; C to 1 Co (×2); C to 1 Al and 1 Co (×2); C to 1 Al; I to 2 Al and 1 Co"}, "after": {"eV_against_the_top_on_the_structures_mesh": -0.35, "parting_Al1–I13_Å": 5.67, "bonded": "Al to 2 Al and 2 Co; C to 1 Co (×2); C to 1 Al and 1 Co (×2); C to 1 Al; I to 2 Al and 2 Co"}}, "at_the_top": {"bonds_to_the_slab_Å": {"Al1–Co(s)": [2.36, 2.51], "Al1–Al(s)": [2.54, 2.93], "C2–Co(s)": [2.09], "C4–Co(s)": [2.08], "C4–Al(s)": [2.48], "C6–Co(s)": [2.09], "C6–Al(s)": [2.48], "C8–Co(s)": [2.09], "C10–Al(s)": [2.33], "I13–Co(s)": [2.56], "I13–Al(s)": [3.13, 3.19]}, "own_bonds_Å": {"C2–C4": 1.45, "C4–C6": 1.5, "C6–C8": 1.45, "Al1–C10": 2.17, "C2–C10": 1.52, "C8–C10": 1.52, "Al1–I12": 2.53}, "bader_charge_e": -0.74, "bader_charges_e": {"Al1": 1.72, "C2": -0.19, "C4": -0.26, "C6": -0.25, "C8": -0.19, "C10": -0.69, "I12": -0.72, "I13": -0.39}, "work_function_eV": {"clean": 5.0, "with_it": 4.87}, "d_band_centre_of_the_bonded_atoms_when_clean_eV": -0.72, "largest_move_of_a_slab_atom_Å": 0.15, "wavenumbers_cm-1": "20i 21 30 36 99 106 114 137 164 218 243 290 341 377 424 533 562 724 735 838 841 847 910 915 939 957 968 1026 1034 1139 1206 1244 1288 1314 2867 3020 3032 3039 3051", "structure_Å": "Al1 0.00 0.00 1.76; C2 -1.86 2.61 1.90; H3 -1.13 3.27 2.39; C4 -3.24 3.03 1.81; H5 -3.60 3.95 2.30; C6 -4.10 1.80 1.82; H7 -5.07 1.81 2.33; C8 -3.22 0.66 1.90; H9 -3.56 -0.26 2.39; C10 -1.80 1.13 2.19; H11 -1.59 0.97 3.27; I12 0.97 -0.80 3.95; I13 -2.65 -3.39 2.34; Al(s) -1.50 0.87 -0.10; Al(s) 1.81 -1.45 -0.02; Co(s) 0.99 0.87 -0.20; Co(s) -0.63 -1.42 -0.21; Co(s) -2.33 3.19 -0.06; Al(s) -4.80 3.19 -0.11; Co(s) -3.94 0.88 -0.05; Al(s) -3.13 -1.44 -0.06; Al(s) -4.76 -3.78 -0.03; Co(s) -2.26 -3.76 -0.16"}}, "notes": ["No barrier was sought between the gas and its adsorbed state."], "doubts": ["Some of these results are doubtful; see the notes after them."], "notes_on_the_results": {"doubts": ["AlCpI2* is 0.42 eV higher in rev-vdW-DF2 in the lowest pose found with no bond past the usual limit.", "AlCpI2* has a ring that lies on the slab, and holds its Al by only one carbon, so it's well on the way to splitting.", "AlCpI* has a ring that lies on the slab, and holds its Al by only one carbon, so it's well on the way to splitting."]}, "run_times": ["a search for a fragment's poses with the learned potential PET-MAD (77 atoms): 590 s on 16 vCPUs (Intel Xeon).", "a search for a step's saddles with the learned potential PET-MAD, 2 runs (77 atoms): 517 to 722 s each on 16 vCPUs (AMD EPYC).", "rev-vdW-DF2 search for a saddle and its ends in our DFT code, with the learned potential PET-MAD choosing the steps, 4 runs (77 atoms): 329 to 789 s each on 16 vCPUs (AMD EPYC, Intel Xeon).", "rev-vdW-DF2 relaxation of a slab in our DFT code (64 atoms): 17 s on 16 vCPUs (AMD EPYC).", "rev-vdW-DF2 single point on a slab in our DFT code, with a search for lower electronic states, 3 runs (64 to 77 atoms): 11 to 965 s each on 16 vCPUs (AMD EPYC, Intel Xeon).", "r²SCAN+rVV10 single point on a slab in our DFT code, with a search for lower electronic states, 2 runs (64 to 77 atoms): 62 to 169 s each on 16 vCPUs (AMD EPYC, Intel Xeon).", "optB88-vdW single point on a slab in our DFT code, with a search for lower electronic states, 2 runs (64 to 77 atoms): 23 to 34 s each on 16 vCPUs (AMD EPYC).", "RPBE single point on a slab in our DFT code, with a search for lower electronic states, 2 runs (64 to 77 atoms): 15 to 35 s each on 16 vCPUs (AMD EPYC, Intel Xeon).", "searches for saddles and their ends with a learned potential, and not DFT (77 atoms): 26 s on one shared H100.", "rev-vdW-DF2 force constants of an adsorbate by finite differences in our DFT code, 3 runs (77 atoms): 187 to 321 s each on 16 vCPUs (AMD EPYC, Intel Xeon)."]}